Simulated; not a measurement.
{"formula": "Cs2KGdCl6", "space_group": "Fm-3m", "property": "effective masses", "method": {"name": "r²SCAN+rVV10 without spin–orbit coupling or phonons, as the bare bands' conductivity masses, averaged over each edge's carriers at 300 K", "program": "The DFT code and BoltzTraP2 26.3.1"}, "notes": ["The distance to the next band is the least at one k-point, among the states within 0.1 eV of the edge.", "A density-of-states mass is that of one band with both spins which would hold as many carriers.", "Spin–orbit coupling on its heavy atoms can change the masses markedly.", "Spin–orbit coupling splits a degenerate valence top, and in our tests on nine cubic crystals made the holes' density-of-states mass 1.8 times lighter.", "The moments are held in their order, which a real crystal may have lost at 300 K. Another order, even of nearly the same energy, can halve or double a heavy mass.", "Values are capped at 50 mₑ. A heavier mass is only rough, and the interpolation's noise can make it far too light.", "The remaining notes are on the crystal's structure and ground state.", "The gap of a halide in r²SCAN+rVV10 is typically 25 to 35% too narrow, by our tests.", "r²SCAN+rVV10 can choose the wrong magnetic order, or give one to a crystal that really has none."], "caution": "Some of these results are doubtful; see the notes after them.", "structure": {"cell": {"a": 11.133}, "sites": [["Cs", "8c", 0.25, 0.25, 0.25], ["K", "4a", 0, 0, 0], ["Gd", "4b", 0.5, 0.5, 0.5], ["Cl", "24e", 0.2626, 0, 0]], "relaxed_in": "r²SCAN+rVV10", "starting_structure": "a calculated one from the Alexandria database"}, "values": {"electron_mass_mₑ": "over 50", "electron_density_of_states_mass_mₑ": 25, "effective_density_of_conduction_states_at_300_K_per_cm3": 3.1e+21, "conduction_bottom_at": "Γ", "distance_to_the_next_conduction_band_of_its_spin_eV": 0.06, "distance_to_the_conduction_bottom_of_the_other_spin_eV": 0.95, "hole_mass_mₑ": 3.1, "hole_density_of_states_mass_mₑ": 11, "effective_density_of_valence_states_at_300_K_per_cm3": 8.5e+20, "valence_top_at": "Γ", "distance_to_the_next_valence_band_of_its_spin_eV": 0.0, "distance_to_the_valence_top_of_the_other_spin_eV": 0.0}, "ground_state": {"method": "r²SCAN+rVV10", "program": "dft", "energy_above_hull_meV_per_atom": 17, "magnetic_order": "ferromagnetic", "kind_of_order_is_decided_in_this_method": false}, "notes_on_the_results": {"notes": ["Electrons, whose edge lies at Γ: 3800 mₑ in all directions. Their density-of-states mass, that of one band with both spins which would hold as many carriers as all their valleys do, is 25.0 mₑ. At the edge's own wavevector, the next band of its spin lies 0.08 eV higher. Among the states within 0.1 eV of the edge, that vertical distance falls to about 0.06 eV. The other spin's edge lies about 0.95 eV higher.", "Three bands of one spin meet at the valence top, to within 5 meV.", "HSE06 puts the conduction bottom in the other spin, so the electrons' masses may differ from these.", "The conduction bottom is probably gadolinium's empty 4f level, as it chiefly was in 161 of the 162 similar crystals with such heavy electrons whose edges we analysed. The electrons' masses then depend strongly on where that level falls, and in one repeat a second code's was nearly three times as heavy.", "The remaining notes are on the crystal's structure and ground state.", "Another structure of this formula, one from our own calculations in space group P2_1/c, lies 12 meV per atom below the crystal.", "The magnetic order is undecided, since the lowest states are too close to rank with confidence. The spins lie 7.9 Å or more apart and hardly couple, so they would be paramagnetic at all but the lowest temperatures."], "on_the_method": {"known_error": "We have no test on magnets or on bands as narrow as its electrons' and holes', whose masses depend strongly on the functional, and whose real carriers often hop as small polarons."}}, "run_times": {"this_property": ["r²SCAN+rVV10 single point with band energies, 5 runs (10 atoms, 128 k-points, spin-polarised): from 6 s (bands at 16 k-points) to 55 s (bands at 320 k-points) on 16 vCPUs, summing to 2.4 min.", "r²SCAN+rVV10 single point with band energies, 2 runs (10 atoms, 128 k-points, spin-polarised): 13 s (bands at 3 k-points) and 17 s (bands at 1 k-point) on 4 vCPUs.", "BoltzTraP2, band interpolation and Boltzmann transport (10 atoms, 23 bands, 143 irreducible k-points): 11 s on 4 vCPUs (AMD EPYC).", "Together these used 41 vCPU-minutes."]}}